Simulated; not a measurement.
{"material": "amorphous SiO₂/largely crystalline HfO₂ with an oxide layer of 75% Ti and 25% Ce", "family": "dipole layers between amorphous silica and largely crystalline hafnia", "design": {"dopant": "Ti", "codopant": "Ce", "share": 25}, "added_cations_1e14_per_cm2": {"Ce": 1.81, "Ti": 5.44}, "method": "Learned potentials made this structure. NEP89 quenched the two films, and PET-MAD relaxed them, and then, with every mass set to 25 u, melted the middle of the stack at 5000 K, held it at 3200 K for 4.5 ps, cooled it to 1400 K in 9 ps and then to 100 K, and relaxed it. r²SCAN at 500 eV (PAW, Γ point, dipole correction) then relaxed it for up to 12 steps, towards 0.12 eV/Å. Atoms tagged 0 stayed where the potentials put them, and those tagged 2 moved as one body. The undoped stacks' and crystalline oxides' values were calculated beforehand in the DFT code, with the same PAW files. A threshold shift is the vacuum step of a blank, which is the same stack with a layer of HfO₂, less this stack's.", "check_against_measurements": "This method missed its check: for six elements, differences between mean shifts were 0.32 V off, where 0.25 was allowed and predicting no change gives 0.44. That supports a large change's direction, and not its size. The other quantities are unchecked. No measured shift was compared for Ce. Measured with Ti alone, in other stacks: about +0.25 V for 1 nm of its oxide (Maeng et al., Applied Physics Letters 96, 082905, 2010).", "limits": "There is no silicon channel, gate metal or fixed charge, and the layer was put at the interface by hand. The potentials have no explicit long-range electrostatics. PET-MAD's energies favour large dipoles more than r²SCAN's do, so it probably exaggerates differences between layers. The slab's free faces can set its gap. The melt's height is fixed by an assumed volume for each oxide, which the added thickness mostly repeats.", "note": "This is one small glass. Its step scatters from glass to glass by 0.6 to 1.2 V, depending on the layer, so only the mean of many is a prediction. A state's shares are as the DFT code divides it among the atoms, and another division would give other shares.", "zero_of_the_shifts": "The blank only adds HfO₂ to HfO₂, which should shift nothing, yet its vacuum step lies 0.26 ± 0.05 V from that of the stack with no layer, for an unknown cause. So the zero of these shifts is unsure by about that much, and those from the blank were mostly more negative than the measured ones.", "threshold_shift_of_all_cells_V": {"mean": -0.278, "standard_error": 0.061, "cells": 122, "mean_from_the_stack_with_no_layer": -0.015}, "r2SCAN": {"vacuum_step_hafnia_less_silica_eV": -2.213, "slab_gap_eV": 1.917, "highest_filled_state_shares": {"O": 0.94, "Si": 0.01, "Hf": 0.02, "Ti": 0.01, "Ce": 0.02}, "lowest_empty_state_shares": {"O": 0.04, "Si": 0.0, "Hf": 0.0, "Ti": 0.0, "Ce": 0.96}, "threshold_shift_V": 1.122, "largest_force_left_eV_per_angstrom": 0.095, "dopants": {"Ce": {"effective_coordination_number": 5.74, "oxygen_bond_angstrom": 2.269, "share_of_its_oxygens_on_Si": 0.07, "share_of_its_oxygens_on_Hf": 1.0}, "Ti": {"effective_coordination_number": 4.39, "oxygen_bond_angstrom": 1.878, "share_of_its_oxygens_on_Si": 0.48, "share_of_its_oxygens_on_Hf": 0.52}}, "Si_O_Si_bridges": 40, "oxygens_on_one_Si": 16, "O_O_bonds": 0}, "structure_from_the_learned_potentials": {"cell_angstrom": [10.5, 10.5, 29.0], "elements": "O O O Si O O Si Si O O O O O O Si O O Si Si O O O Si O O Si Si Si Si O O O Si Si O O O O O O O O O Si O Si O O O O O O Si Si Si O Si O Si O Si O O Si O Si Si O O O O O O O Hf Hf O O O Hf O O O Hf O Hf Hf O O O O Hf O Hf O O Hf O Hf O Hf O O Hf O Hf O O O O O O Hf O O O O Hf Hf Hf O O O O O Hf O Hf O O O Hf Hf Hf O O Hf O Hf O O O O O O O Ti Ti O O O O O Ti O Ti O O O O O Ti Ce O O Ce O Ti", "tags": "010101000100110001111001111100000010100001110011001100111000000011110011212111122111122221111111211112222122122221112211222111121211211221221121111111111111111111111111", "positions_angstrom": [[1.491, 1.993, 8.857], [2.236, 4.17, 10.202], [9.067, 2.102, 5.351], [6.594, 8.894, 10.633], [9.126, 8.83, 7.509], [3.768, 6.47, 12.137], [10.117, 4.784, 8.233], [3.852, 3.66, 6.52], [1.049, 8.034, 7.576], [5.13, 8.62, 10.094], [8.272, 7.332, 5.509], [5.706, 0.946, 8.078], [7.44, 2.098, 9.838], [0.197, 10.175, 8.983], [5.2, 6.271, 7.135], [8.322, 10.027, 5.314], [3.523, 3.583, 8.08], [0.706, 0.928, 9.859], [4.56, 5.254, 12.87], [0.911, 3.944, 12.416], [9.471, 8.87, 11.849], [2.605, 4.09, 5.608], [10.39, 8.672, 8.512], [3.025, 1.757, 12.967], [9.031, 6.242, 11.956], [8.472, 2.138, 11.106], [9.001, 9.899, 15.636], [0.939, 4.711, 10.98], [1.323, 4.971, 5.983], [8.034, 4.657, 5.705], [4.728, 7.453, 6.129], [4.507, 6.543, 8.582], [7.152, 0.854, 8.829], [3.943, 8.838, 6.425], [2.718, 7.884, 10.213], [4.949, 4.838, 6.43], [10.216, 4.662, 9.853], [9.481, 3.463, 7.529], [6.614, 1.457, 5.632], [8.233, 0.871, 7.61], [0.058, 4.29, 5.243], [7.271, 10.037, 9.724], [4.981, 7.274, 15.767], [3.974, 7.942, 9.229], [1.112, 4.947, 7.611], [1.286, 8.006, 5.963], [9.956, 1.763, 10.528], [3.768, 2.091, 10.337], [4.82, 10.1, 5.998], [6.773, 6.34, 7.396], [8.27, 3.505, 11.961], [10.054, 7.646, 9.712], [9.26, 3.594, 5.912], [5.319, 1.043, 6.488], [2.768, 2.923, 9.338], [7.538, 7.611, 10.481], [4.147, 2.293, 11.914], [9.29, 6.03, 7.594], [9.034, 8.709, 5.884], [0.013, 8.662, 5.235], [8.076, 6.075, 6.512], [2.578, 8.879, 5.575], [1.52, 6.485, 5.486], [8.101, 0.973, 5.988], [6.474, 9.27, 12.217], [2.413, 7.236, 11.658], [9.078, 7.544, 10.998], [1.188, 6.256, 11.358], [3.565, 8.89, 8.004], [4.25, 2.17, 6.092], [1.65, 0.299, 10.998], [8.099, 0.909, 12.13], [6.83, 5.527, 23.058], [5.228, 9.463, 17.497], [4.118, 5.764, 23.158], [4.04, 0.202, 18.821], [2.706, 9.57, 17.65], [5.641, 3.892, 19.674], [0.334, 5.139, 18.115], [4.235, 1.861, 23.198], [8.142, 0.412, 23.2], [3.444, 6.489, 17.76], [8.36, 3.998, 19.902], [0.922, 0.341, 17.763], [2.596, 1.573, 18.241], [6.9, 7.454, 22.372], [1.336, 3.72, 21.589], [5.197, 7.477, 23.591], [10.416, 3.644, 23.178], [8.678, 0.22, 18.75], [0.206, 2.333, 18.096], [1.994, 0.061, 12.944], [2.52, 7.44, 15.731], [1.862, 3.575, 17.939], [8.189, 1.513, 20.908], [9.834, 8.954, 14.568], [9.493, 9.234, 22.994], [2.62, 6.822, 20.188], [4.03, 5.497, 19.455], [6.036, 0.298, 19.61], [9.034, 2.247, 19.226], [7.959, 8.212, 23.765], [8.245, 6.337, 21.227], [9.108, 5.264, 22.752], [5.626, 2.111, 21.765], [5.889, 3.431, 17.768], [2.649, 2.27, 22.116], [4.829, 5.551, 21.344], [2.344, 4.105, 19.822], [2.264, 5.176, 22.595], [2.913, 0.153, 23.358], [8.418, 9.168, 21.283], [6.32, 4.032, 21.61], [5.182, 1.567, 17.513], [3.38, 10.205, 20.748], [2.218, 4.574, 16.14], [10.192, 6.924, 23.238], [4.108, 9.091, 22.828], [3.916, 9.02, 15.873], [6.866, 0.302, 17.79], [4.566, 3.811, 23.673], [5.426, 0.172, 23.318], [7.953, 3.451, 22.656], [0.132, 8.956, 17.803], [0.11, 7.347, 19.925], [9.521, 9.044, 19.543], [5.773, 6.428, 18.838], [9.32, 1.956, 22.535], [8.303, 5.367, 17.47], [0.141, 0.506, 23.145], [3.907, 4.092, 17.795], [9.769, 5.256, 16.065], [6.762, 0.271, 21.692], [9.164, 5.804, 19.398], [5.07, 10.085, 14.54], [2.812, 7.504, 23.054], [1.622, 0.374, 21.625], [8.286, 7.612, 18.817], [1.228, 6.982, 21.846], [5.733, 8.925, 21.425], [0.197, 2.114, 20.974], [10.481, 5.223, 21.156], [0.77, 8.95, 21.961], [7.838, 9.31, 16.618], [1.941, 8.359, 12.754], [5.722, 4.877, 16.342], [3.96, 5.509, 16.137], [1.088, 7.852, 14.699], [0.695, 10.426, 19.765], [0.194, 0.7, 13.268], [7.618, 2.292, 17.735], [0.052, 7.057, 16.152], [6.151, 5.547, 12.965], [6.291, 0.157, 13.341], [0.166, 3.702, 15.136], [7.944, 5.095, 12.864], [8.438, 5.287, 14.571], [10.025, 0.449, 16.277], [5.468, 1.44, 12.359], [3.697, 5.001, 14.251], [2.185, 9.723, 14.859], [9.265, 10.23, 12.994], [1.524, 7.331, 18.063], [0.96, 6.093, 14.04], [7.988, 0.095, 14.464], [6.719, 7.083, 17.21], [4.424, 3.867, 12.067], [1.493, 4.397, 14.16]]}, "structure_after_r2SCAN": {"cell_angstrom": [10.5, 10.5, 29.0], "elements": "O O O Si O O Si Si O O O O O O Si O O Si Si O O O Si O O Si Si Si Si O O O Si Si O O O O O O O O O Si O Si O O O O O O Si Si Si O Si O Si O Si O O Si O Si Si O O O O O O O Hf Hf O O O Hf O O O Hf O Hf Hf O O O O Hf O Hf O O Hf O Hf O Hf O O Hf O Hf O O O O O O Hf O O O O Hf Hf Hf O O O O O Hf O Hf O O O Hf Hf Hf O O Hf O Hf O O O O O O O Ti Ti O O O O O Ti O Ti O O O O O Ti Ce O O Ce O Ti", "tags": "010101000100110001111001111100000010100001110011001100111000000011110011212111122111122221111111211112222122122221112211222111121211211221221121111111111111111111111111", "positions_angstrom": [[1.491, 1.993, 8.857], [2.232, 4.167, 10.196], [9.067, 2.102, 5.351], [6.576, 8.884, 10.608], [9.126, 8.83, 7.509], [3.771, 6.501, 12.047], [10.117, 4.784, 8.233], [3.852, 3.66, 6.52], [1.049, 8.034, 7.576], [5.099, 8.617, 10.114], [8.272, 7.332, 5.509], [5.706, 0.946, 8.078], [7.431, 2.11, 9.824], [0.18, 10.177, 8.986], [5.2, 6.271, 7.135], [8.322, 10.027, 5.314], [3.523, 3.583, 8.08], [0.695, 0.933, 9.845], [4.555, 5.284, 12.776], [0.881, 3.92, 12.386], [9.437, 8.917, 11.783], [2.605, 4.09, 5.608], [10.39, 8.672, 8.512], [3.023, 1.778, 12.938], [9.041, 6.285, 11.939], [8.462, 2.163, 11.083], [8.962, 9.917, 15.569], [0.929, 4.703, 10.961], [1.323, 4.971, 5.983], [8.034, 4.657, 5.705], [4.728, 7.453, 6.129], [4.507, 6.543, 8.582], [7.152, 0.854, 8.829], [3.943, 8.838, 6.425], [2.671, 7.89, 10.167], [4.949, 4.838, 6.43], [10.204, 4.658, 9.851], [9.481, 3.463, 7.529], [6.614, 1.457, 5.632], [8.233, 0.871, 7.61], [0.058, 4.29, 5.243], [7.261, 10.036, 9.723], [4.932, 7.283, 15.722], [3.958, 7.937, 9.22], [1.112, 4.947, 7.611], [1.286, 8.006, 5.963], [9.947, 1.763, 10.524], [3.76, 2.081, 10.313], [4.82, 10.1, 5.998], [6.773, 6.34, 7.396], [8.276, 3.544, 11.919], [10.063, 7.635, 9.702], [9.26, 3.594, 5.912], [5.319, 1.043, 6.488], [2.762, 2.923, 9.326], [7.521, 7.602, 10.436], [4.143, 2.304, 11.877], [9.29, 6.03, 7.594], [9.034, 8.709, 5.884], [0.013, 8.662, 5.235], [8.076, 6.075, 6.512], [2.578, 8.879, 5.575], [1.52, 6.485, 5.486], [8.101, 0.973, 5.988], [6.486, 9.257, 12.198], [2.391, 7.248, 11.612], [9.059, 7.567, 10.96], [1.18, 6.24, 11.362], [3.565, 8.89, 8.004], [4.25, 2.17, 6.092], [1.645, 0.307, 10.984], [8.067, 0.962, 12.126], [6.809, 5.567, 22.95], [5.208, 9.508, 17.375], [4.097, 5.804, 23.05], [4.027, 0.226, 18.702], [2.688, 9.566, 17.573], [5.65, 3.94, 19.571], [0.324, 5.162, 18.001], [4.214, 1.902, 23.089], [8.121, 0.453, 23.092], [3.369, 6.452, 17.648], [8.377, 4.022, 19.805], [0.914, 0.36, 17.642], [2.597, 1.592, 18.103], [6.878, 7.495, 22.263], [1.315, 3.76, 21.48], [5.175, 7.517, 23.482], [10.395, 3.684, 23.069], [8.639, 0.25, 18.658], [0.21, 2.349, 18.005], [1.996, 0.08, 12.91], [2.457, 7.467, 15.658], [1.855, 3.584, 17.831], [8.165, 1.55, 20.805], [9.781, 8.971, 14.499], [9.471, 9.275, 22.885], [2.594, 6.848, 20.08], [4.006, 5.523, 19.349], [6.008, 0.322, 19.5], [9.034, 2.263, 19.123], [7.938, 8.253, 23.656], [8.224, 6.377, 21.118], [9.087, 5.304, 22.643], [5.604, 2.151, 21.656], [5.893, 3.467, 17.667], [2.628, 2.311, 22.007], [4.807, 5.591, 21.235], [2.32, 4.134, 19.71], [2.243, 5.217, 22.486], [2.892, 0.193, 23.249], [8.396, 9.208, 21.174], [6.299, 4.073, 21.501], [5.177, 1.607, 17.409], [3.353, 10.246, 20.638], [2.248, 4.522, 16.024], [10.17, 6.964, 23.129], [4.086, 9.131, 22.719], [3.869, 9.029, 15.797], [6.843, 0.349, 17.692], [4.544, 3.852, 23.564], [5.405, 0.212, 23.209], [7.932, 3.491, 22.548], [0.096, 8.987, 17.692], [0.082, 7.388, 19.824], [9.49, 9.073, 19.432], [5.719, 6.491, 18.695], [9.298, 1.996, 22.426], [8.263, 5.383, 17.378], [0.119, 0.547, 23.036], [3.917, 4.095, 17.708], [9.731, 5.265, 15.973], [6.741, 0.311, 21.583], [9.152, 5.828, 19.296], [5.014, 10.086, 14.454], [2.79, 7.545, 22.945], [1.6, 0.415, 21.516], [8.264, 7.635, 18.706], [1.207, 7.022, 21.738], [5.712, 8.966, 21.316], [0.178, 2.15, 20.866], [10.464, 5.263, 21.044], [0.749, 8.991, 21.852], [7.812, 9.305, 16.547], [1.931, 8.37, 12.716], [5.726, 4.874, 16.21], [3.968, 5.481, 16.045], [1.029, 7.86, 14.633], [0.665, 10.46, 19.64], [0.197, 0.716, 13.239], [7.611, 2.326, 17.647], [-0.015, 7.081, 16.086], [6.141, 5.601, 12.864], [6.268, 0.164, 13.289], [0.135, 3.701, 15.106], [7.924, 5.135, 12.79], [8.386, 5.337, 14.508], [9.966, 0.486, 16.2], [5.462, 1.446, 12.303], [3.699, 5.047, 14.158], [2.118, 9.75, 14.834], [9.252, 10.275, 12.936], [1.485, 7.357, 17.959], [0.921, 6.081, 14.005], [7.948, 0.123, 14.417], [6.724, 7.131, 17.086], [4.438, 3.877, 12.011], [1.464, 4.387, 14.112]]}, "run_times": ["melt and quench of 2 cells with the learned potential PET-MAD, 64 runs (168 atoms): 2,931 to 5,860 s each on 4 vCPUs (AMD EPYC).", "r²SCAN relaxation, 128 runs (168 atoms): 215 to 11,271 s each on 16 vCPUs (AMD EPYC, Intel Xeon).", "HSE06 single point, 4 runs (168 atoms): 455 to 694 s each on 16 vCPUs (AMD EPYC)."]}